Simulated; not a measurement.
{"formula": "NdCu4Al8", "space_group": "I4/mmm", "property": "surface energy and work function", "of": {"face": "(1 1 0)", "termination": "half a plane of NdCu2, with 2 Al at 1.38 Å beneath it as cut"}, "method": {"name": "r²SCAN on a slab", "program": "our DFT code", "known_error": "In our r²SCAN tests, work functions were 0.2 eV too low on average and up to 0.7 (37 faces of 16 crystals), and five elements' mean surface energies within 21% of measurement; compounds' are untested."}, "notes": ["The surface stress is rough: in our test on one face of a metal, it went from 0.8 to 1.9 N/m with the mesh and the thickness.", "The cut leaves half of one plane on each side, and a face that ends in a whole plane can have very different values.", "The cut breaks 25.1 Cu–Al (2.56 to 2.69 Å), 18.8 Nd–Al (3.07 to 3.22 Å), 9.4 Nd–Cu (3.36 Å), 6.3 Al–Al (2.75 Å) and 3.1 Cu–Cu (2.56 Å) bonds per nm², for the two new faces together.", "The slab is bare and stoichiometric. A learned potential (PET-OMat) chose its cut and starting positions, from which r²SCAN relaxed it. A reconstruction may have been missed, and no other thickness was tried.", "The remaining notes are on the crystal's structure and ground state.", "Nd is calculated as trivalent, with its 4f electrons held in the core, so their moment and levels are left out. Its PAW file is pslibrary's, regenerated with an added f projector that was set by agreement with VASP."], "values": {"surface_energy_J_per_m2": 1.42, "work_function_eV": 3.38, "tensile_surface_stress_averaged_over_directions_N_per_m": 1.3, "outer_atoms_move_out_from_slab_middle_A": {"Cu": -0.36, "Nd": -0.07}}, "structure": {"cell": {"a": 8.794, "c": 5.126}, "sites": [["Nd", "2a", 0, 0, 0], ["Cu", "8f", 0.25, 0.25, 0.25], ["Al", "8i", 0.3493, 0, 0], ["Al", "8j", 0.2785, 0.5, 0]], "relaxed_in": "r²SCAN", "starting_structure": "a calculated one from the Materials Project", "slab": {"atoms": 52, "thickness_A": 12.4, "surface_cell": {"a": 6.73, "b": 9.89, "gamma": 73.4}}}, "ground_state": {"method": "r²SCAN", "program": "our DFT code", "energy_above_hull_meV_per_atom": 0, "magnetic_order_without_4f_moments": "none"}, "notes_on_the_results": {"notes": ["Another cut of this face gives 1.41 J/m², as the mean of its two sides."]}, "run_times": {"this_property": ["The learned potential PET-OMat, first guess at the structure, which DFT may not use (13 atoms): 13 s on 4 vCPUs (AMD EPYC).", "The learned potential PET-OMat, screening and relaxations of candidate slabs, 3 runs (at most 112 atoms): from 52 s (1 face) to 4.0 min (12 faces) on 16 vCPUs, summing to 6.0 min.", "Our DFT code, r²SCAN relaxation in a fixed cell (39 atoms, 40 k-points, cell with vacuum, 5 steps): 7.6 min on 4 vCPUs (AMD EPYC 7R43).", "Our DFT code, r²SCAN relaxation in a fixed cell (78 atoms, 20 k-points, cell with vacuum, 7 steps): 10 s on one H100 GPU.", "Our DFT code, r²SCAN relaxation in a fixed cell, 4 runs (cell with vacuum): from 31 s (39 atoms, 36 k-points, 4 steps) to 2.4 min (78 atoms, 18 k-points, 6 steps) on 16 vCPUs, summing to 4.3 min.", "Our DFT code, r²SCAN single point, 4 runs: from 42 s (13 atoms, 11×11×11 k-mesh) to 5.5 min (39 atoms, 77 k-points, cell with vacuum) on 4 vCPUs (Intel Xeon), summing to 12 min.", "Our DFT code, r²SCAN single point, 7 runs: from 22 s (26 atoms, 121 k-points, cell with vacuum) to 5.8 min (78 atoms, 42 k-points, cell with vacuum) on 16 vCPUs, summing to 14 min.", "Our DFT code, r²SCAN single point (26 atoms, 630 k-points): 6 s on one H100 GPU.", "Together these used 7.8 vCPU-hours and 16 s of an H100.", "These runs were for 6 cuts of its faces together."]}}